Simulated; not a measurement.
{"formula": "C20H24Mo2N2O8", "space_group": "P-1", "property": "Bader charges", "method": {"name": "r²SCAN+rVV10, with Bader's analysis of the density", "program": "our DFT code", "known_error": "In our tests on over 100 crystals, our DFT code's and VASP's mean charges of an element differed by 0.01 e in the median, and by about 0.3 e at most, in perchlorates, where our DFT code's match a calculation with all the electrons."}, "notes": ["Sites are numbered by element in the order of the structure's list, and are given only where an element's atoms differ by 0.05 e or more.", "A Bader charge is not an oxidation state: in a salt it's usually smaller, and in an alloy it also counts how the atoms share the space.", "Our own script averages the atoms' charges, and gives any maximum of the density on a bond between two like atoms of a non-metal or metalloid to those atoms.", "The remaining notes are on the crystal's structure and ground state.", "The gap in r²SCAN+rVV10 is typically 20 to 30% too narrow, by our tests."], "structure": {"cell": {"a": 7.73, "b": 8.076, "c": 9.647, "alpha": 74.26, "beta": 71.12, "gamma": 73.58}, "sites": [["N", "2i", 0.0624, 0.2351, 0.2062], ["H", "2i", 0.0607, 0.6585, 0.9669], ["H", "2i", 0.1605, 0.1323, 0.3927], ["H", "2i", 0.0774, 0.6194, 0.1996], ["H", "2i", 0.1091, 0.0414, 0.7074], ["H", "2i", 0.147, 0.7817, 0.4272], ["H", "2i", 0.2278, 0.53, 0.3166], ["H", "2i", 0.1768, 0.2432, 0.6257], ["H", "2i", 0.2926, 0.4673, 0.141], ["H", "2i", 0.3231, 0.0476, 0.5635], ["H", "2i", 0.3762, 0.5562, 0.806], ["H", "2i", 0.4167, 0.3682, 0.4683], ["H", "2i", 0.4802, 0.6719, 0.3841], ["Mo", "2i", 0.3883, 0.0852, 0.0586], ["C", "2i", 0.0376, 0.2032, 0.3538], ["C", "2i", 0.0858, 0.68, 0.8467], ["C", "2i", 0.1335, 0.7468, 0.5465], ["C", "2i", 0.2246, 0.5759, 0.1995], ["C", "2i", 0.2305, 0.1024, 0.6597], ["C", "2i", 0.2618, 0.6238, 0.7558], ["C", "2i", 0.2881, 0.6576, 0.6014], ["C", "2i", 0.3224, 0.7258, 0.1294], ["C", "2i", 0.3305, 0.0716, 0.7765], ["C", "2i", 0.4761, 0.5997, 0.4984], ["O", "2i", 0.2452, 0.8754, 0.1646], ["O", "2i", 0.2523, 0.1484, 0.8871], ["O", "2i", 0.509, 0.0329, 0.236], ["O", "2i", 0.4837, 0.6996, 0.0369]], "relaxed_in": "r²SCAN+rVV10", "starting_structure": "a measured one from the Crystallography Open Database"}, "values": {"mean_charges_e": {"N": -1.34, "H": 0.06, "Mo": 1.48, "C": 0.41, "O": -1.25}, "charges_of_unlike_sites_e": {"H1": 0.08, "H2": 0.07, "H3": 0.05, "H4": 0.08, "H5": 0.09, "H6": 0.03, "H7": 0.03, "H8": 0.08, "H9": 0.04, "H10": 0.1, "H11": 0.02, "H12": 0.03, "C1": 0.54, "C2": 0.54, "C3": -0.05, "C4": -0.04, "C5": -0.03, "C6": -0.03, "C7": -0.02, "C8": 1.6, "C9": 1.61, "C10": 0.03}, "mean_basin_volumes_Å3": {"N": 13.8, "H": 6.4, "Mo": 13.6, "C": 9.4, "O": 16.0}}, "ground_state": {"method": "r²SCAN+rVV10", "program": "our DFT code", "energy_above_hull_meV_per_atom": 174, "magnetic_order": "none"}, "notes_on_the_results": {"notes": ["The remaining notes are on the crystal's structure and ground state.", "Its volume ends 8% smaller than in the measured structure from which it began. The calculation leaves out thermal and zero-point expansion."]}, "run_times": {"this_property": ["Our DFT code, r²SCAN+rVV10 single point with Bader charges (56 atoms, 80 k-points): 37 s on 16 vCPUs (AMD EPYC)."]}}